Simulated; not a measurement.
{"formula": "Tl3USn2S6", "space_group": "C2/m", "property": "effective masses", "method": {"name": "r²SCAN+rVV10 without spin–orbit coupling or phonons, as the bare bands' conductivity masses, averaged over each edge's carriers at 300 K", "program": "The DFT code and BoltzTraP2 26.3.1"}, "notes": ["A carrier's mass is the harmonic mean over directions.", "The distance to the next band is the least at one k-point, among the states within 0.1 eV of the edge.", "The moments are held in their order, which a real crystal may have lost at 300 K. Another order, even of nearly the same energy, can halve or double a heavy mass.", "Values are capped at 50 mₑ. A heavier mass is only rough, and the interpolation's noise can make it far too light.", "In reality an actinide's 5f bands are much changed by spin–orbit coupling and by correlation, which are left out, so the figures for any edge that is made of them are only a rough guide.", "The remaining notes are on the crystal's structure and ground state.", "A partly filled 5f shell has several states in r²SCAN, and a calculation can end in one that is up to 0.1 eV per atom above the lowest, with another gap and another ranking of the magnetic orders.", "The ground state's moments on uranium are the spins alone, without the orbital moments that spin–orbit coupling brings. The real moments on uranium, and their order, may be quite different, or they may vanish.", "r²SCAN puts the filled 5f levels of uranium too high and the empty ones too low, so the real gap may be much wider than r²SCAN's.", "With spin–orbit coupling a gap in r²SCAN+rVV10 is usually too narrow, so it needn't be nearer the real one than the gap without.", "r²SCAN+rVV10 can choose the wrong magnetic order, or give one to a crystal that really has none."], "caution": "Some of these results are doubtful; see the notes after them.", "values": {"electron_mass_mₑ": 4.5, "electron_masses_by_direction_mₑ": {"along b": 2.9, "along a": 3.2, "normal to the ab plane": "over 50"}, "electron_density_of_states_mass_mₑ": 6.4, "effective_density_of_conduction_states_at_300_K_per_cm3": 4.1e+20, "distance_to_the_next_conduction_band_of_its_spin_eV": 0.01, "hole_mass_mₑ": 1.1, "hole_masses_by_direction_mₑ": {"along b": 0.78, "at 14° from [10−1]": 0.86, "at 11° from [101]": 3.5}, "hole_density_of_states_mass_mₑ": 4.3, "effective_density_of_valence_states_at_300_K_per_cm3": 2.2e+20, "distance_to_the_next_valence_band_of_its_spin_eV": 0.0}, "structure": {"cell": {"a": 7.189, "b": 12.301, "c": 7.562, "beta": 107.83}, "sites": [["Tl", "2a", 0, 0, 0], ["Tl", "4g", 0, 0.3283, 0], ["U", "2d", 0, 0.5, 0.5], ["Sn", "4h", 0, 0.1671, 0.5], ["S", "4i", 0.2658, 0, 0.7113], ["S", "8j", 0.2192, 0.3454, 0.6987]], "relaxed_in": "r²SCAN+rVV10", "starting_structure": "a calculated one from the Alexandria database"}, "ground_state": {"method": "r²SCAN+rVV10", "program": "dft", "energy_above_hull_meV_per_atom": 5, "magnetic_order": "antiferromagnetic"}, "notes_on_the_results": {"notes": ["Electrons: 2.94 mₑ along b, 3.19 along a and 53 normal to the ab plane, with a harmonic mean of 4.46. Their density-of-states mass, with all bands and valleys, is 6.45 mₑ. At the edge's own wavevector, the next band of its spin lies 0.19 eV higher. Among the states within 0.1 eV of the edge, that vertical distance falls to about 0.01 eV.", "The magnetic cell is twice as large as the crystal's primitive cell. That folds the bands, so the next band can be the same one, brought from another wavevector."], "on_the_method": {"known_error": "We have no test on magnets or on bands as narrow as its electrons', whose masses depend strongly on the functional, and whose real carriers often hop as small polarons."}}, "run_times": {"this_property": ["r²SCAN+rVV10 single point with band energies, 7 runs (24 atoms, 81 k-points, spin-polarised): from 30 s (bands at 25 k-points) to 4.7 min (bands at 320 k-points) on 16 vCPUs, summing to 15 min.", "BoltzTraP2, band interpolation and Boltzmann transport (24 atoms, 26 bands, 533 irreducible k-points): 46 s on 4 vCPUs (AMD EPYC).", "Together these used 4.2 vCPU-hours."]}}